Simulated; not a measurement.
{"formula": "ScNi2In", "space_group": "P6_3/mmc", "property": "Bader charges", "method": {"name": "r²SCAN, with Bader's analysis of the density", "program": "our DFT code", "known_error": "In our tests on over 100 crystals, our DFT code's and VASP's mean charges of an element differed by 0.01 e in the median, and by about 0.3 e at most, in perchlorates, where our DFT code's match a calculation with all the electrons."}, "notes": ["A Bader charge is not an oxidation state: in a salt it's usually smaller, and in an alloy it also counts how the atoms share the space.", "Our own script averages the atoms' charges, and gives any maximum of the density on a bond between two like atoms of a non-metal or metalloid to those atoms.", "Electrons between the atoms, as in an electride, count as an atom's unless the density has a maximum there."], "caution": "The crystal's structure or ground state is in some doubt; see the notes after the results.", "structure": {"cell": {"a": 4.345, "c": 7.613}, "sites": [["Sc", "2a", 0, 0, 0], ["Ni", "4f", "1/3", "2/3", 0.5941], ["In", "2c", "1/3", "2/3", 0.25]], "relaxed_in": "r²SCAN", "starting_structure": "a calculated one from the Open Quantum Materials Database"}, "values": {"mean_charges_e": {"Sc": 1.51, "Ni": -0.74, "In": -0.02}, "mean_basin_volumes_Å3": {"Sc": 10.9, "Ni": 15.7, "In": 19.9}}, "ground_state": {"method": "r²SCAN", "program": "our DFT code", "energy_above_hull_meV_per_atom": 31, "magnetic_order": "none"}, "notes_on_the_results": {"notes": ["The remaining notes are on the crystal's structure and ground state.", "Another structure of this formula, one from the Materials Project in space group Fm-3m, lies 23 meV per atom below the crystal."]}, "run_times": {"this_property": ["Our DFT code, r²SCAN single point with Bader charges (8 atoms, 1,008 k-points): 28 s on 4 vCPUs (AMD EPYC)."]}}